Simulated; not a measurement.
{"formula": "Rb2KIrCl6", "space_group": "P-3m1", "property": "effective masses", "method": {"name": "r²SCAN+rVV10 without spin–orbit coupling or phonons, as the bare bands' conductivity masses, averaged over each edge's carriers at 300 K", "program": "The DFT code and BoltzTraP2 26.3.1"}, "notes": ["A carrier's mass is the harmonic mean over directions.", "The distance to the next band is the least at one k-point, among the states within 0.1 eV of the edge.", "Spin–orbit coupling on its heavy atoms can change the masses markedly.", "Values are capped at 50 mₑ. A heavier mass is only rough, and the interpolation's noise can make it far too light.", "The remaining notes are on the crystal's structure and ground state.", "In our tests on compounds of Rh, Ir, Pd, Pt or Au with oxygen or a halogen, the gap in r²SCAN+rVV10 was typically 30 to 50% narrower than HSE06's, which may itself be too wide.", "With spin–orbit coupling a gap in r²SCAN+rVV10 is usually too narrow, so it needn't be nearer the real one than the gap without."], "caution": "Some of these results are doubtful; see the notes after them.", "values": {"electron_mass_mₑ": 1.5, "electron_masses_by_direction_mₑ": {"in the ab plane": 1.0, "along c": 9.1}, "electron_density_of_states_mass_mₑ": 3.7, "effective_density_of_conduction_states_at_300_K_per_cm3": 1.8e+20, "conduction_bottom_at": "L", "distance_to_the_next_conduction_band_eV": 0.37, "hole_mass_mₑ": 6.7, "hole_masses_by_direction_mₑ": {"in the ab plane": 4.7, "along c": "over 50"}, "hole_density_of_states_mass_mₑ": 16, "effective_density_of_valence_states_at_300_K_per_cm3": 1.6e+21, "valence_top_at": "L", "distance_to_the_next_valence_band_eV": 0.0}, "structure": {"cell": {"a": 6.985, "c": 7.445}, "sites": [["Rb", "2d", "1/3", "2/3", 0.346], ["K", "1a", 0, 0, 0], ["Ir", "1b", 0, 0, 0.5], ["Cl", "6i", 0.1595, 0.8405, 0.6843]], "relaxed_in": "r²SCAN+rVV10", "starting_structure": "a calculated one, made by putting other elements into a structure from the Materials Project or the Crystallography Open Database and relaxing it with the learned potential PET-OMat"}, "ground_state": {"method": "r²SCAN+rVV10", "program": "dft", "energy_above_hull_meV_per_atom": 27, "magnetic_order": "none"}, "notes_on_the_results": {"notes": ["Holes, whose edge lies at L: 4.65 mₑ in the ab plane and 65 along c, with a harmonic mean of 6.74. Their density-of-states mass, with all bands and valleys, is 15.8 mₑ. At the edge's own wavevector, the next band lies 0.04 eV lower. Among the states within 0.1 eV of the edge, that vertical distance falls to zero."], "on_the_method": {"known_error": "We have no test on bands as narrow as its holes', whose masses depend strongly on the functional, and whose real carriers often hop as small polarons."}}, "run_times": {"this_property": ["r²SCAN+rVV10 single point with band energies, 2 runs (10 atoms, 36 k-points): 4 s (bands at 1 k-point) and 7 s (bands at 27 k-points) on 4 vCPUs (AMD EPYC).", "r²SCAN+rVV10 single point with band energies, 4 runs (10 atoms, 36 k-points): from 7 s (bands at 155 k-points) to 10 s (bands at 320 k-points) on 16 vCPUs (AMD EPYC), summing to 37 s.", "BoltzTraP2, band interpolation and Boltzmann transport (10 atoms, 5 bands, 419 irreducible k-points): 3 s on 4 vCPUs (Intel Xeon).", "Together these used 11 vCPU-minutes."]}}